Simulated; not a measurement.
{"formula": "WMo2Se4S2", "space_group": "P3m1", "property": "phonon spectrum", "method": {"name": "harmonic phonons by finite displacements in r²SCAN+rVV10", "program": "Our DFT code for the forces and phonopy 4.13 for the interpolation, with our own scripts for the force constants and sums", "known_error": "In our tests of r²SCAN, 11 of 136 crystals with a measured structure had an imaginary mode, and in 7 crystals whose lowest mode was at 20i to 73i cm⁻¹, VASP's lay within 9 cm⁻¹ of it."}, "notes": ["The force constants are from frozen waves at 4 distinct wavevectors, on a superlattice that is at least 6 Å across.", "The LO–TO splitting is from Born charges and ε∞ found by perturbation theory in our DFT code with r²SCAN.", "The zone's boundary is listed only where a wave doubles the cell.", "The dispersion's lines are in the reciprocal axes of the conventional cell, and run from Γ up to the wave that doubles the primitive cell. A point with * is interpolated, which is least sure for the lowest branches, and can make a real mode imaginary. At ζ = 0 the longitudinal modes have their shift for that direction. On a superlattice under 10 Å across, a low mode with * can be off by half or more, as one was in our test of HfVGe.", "A negative frequency is an imaginary one.", "The values leave out spin–orbit coupling."], "caution": "Some of these results are doubtful; see the notes after them.", "structure": {"cell": {"a": 3.255, "c": 19.965}, "sites": [["W", "1a", 0, 0, 0], ["Mo", "1a", 0, 0, 0.3498], ["Mo", "1b", "1/3", "2/3", 0.6801], ["Se", "1a", 0, 0, 0.5962], ["Se", "1a", 0, 0, 0.7639], ["Se", "1b", "1/3", "2/3", 0.2659], ["Se", "1b", "1/3", "2/3", 0.4337], ["S", "1b", "1/3", "2/3", 0.0769], ["S", "1b", "1/3", "2/3", 0.9231]], "relaxed_in": "r²SCAN+rVV10", "starting_structure": "a calculated one from the Alexandria database"}, "values": {"has_imaginary_modes": true, "most_imaginary_frequency_cm-1": -10, "most_imaginary_at": "A", "highest_frequency_cm-1": 425, "optical_frequencies_at_gamma_cm-1": [5, 5, 22, 22, 33, 37, 170, 170, 171, 171, 245, 248, 287, 287, 291, 291, 291, 291, 342, 342, 358, 359, 418, 425], "frequencies_at_zone_boundary_cm-1": {"A": [-10, -10, 12, 12, 19, 21, 21, 22, 41, 170, 170, 171, 171, 245, 248, 287, 287, 291, 291, 291, 291, 342, 342, 359, 359, 418, 425], "L": [113, 115, 125, 136, 141, 145, 161, 163, 168, 188, 189, 209, 212, 229, 230, 288, 288, 302, 303, 304, 305, 309, 325, 332, 354, 357, 401], "M": [113, 115, 125, 136, 141, 145, 162, 163, 168, 188, 189, 209, 212, 229, 230, 288, 288, 302, 303, 304, 305, 309, 325, 332, 354, 357, 401]}, "dispersion_cm-1": {"(ζ, 0, 0)": {"ζ = 0": [0, 0, 0, 5, 5, 22, 22, 33, 37, 170, 170, 171, 171, 245, 248, 287, 287, 291, 291, 291, 294, 342, 342, 358, 359, 418, 425], "ζ = 1/4*": [78, 81, 84, 86, 88, 89, 123, 124, 125, 179, 180, 199, 200, 227, 227, 290, 290, 298, 304, 305, 316, 332, 333, 335, 348, 390, 410], "ζ = 1/2": [113, 115, 125, 136, 141, 145, 161, 163, 168, 188, 189, 209, 212, 229, 230, 288, 288, 302, 303, 304, 305, 309, 325, 332, 354, 357, 401]}, "(ζ, ζ, 0)": {"ζ = 0": [0, 0, 0, 5, 5, 22, 22, 33, 37, 170, 170, 171, 171, 245, 248, 287, 287, 291, 291, 291, 294, 342, 342, 358, 359, 418, 425], "ζ = 1/3*": [142, 147, 148, 153, 154, 165, 166, 167, 168, 200, 201, 206, 207, 210, 211, 287, 288, 298, 298, 303, 304, 321, 326, 331, 345, 348, 397], "ζ = 1/2": [113, 115, 125, 136, 141, 145, 161, 163, 168, 188, 189, 209, 212, 229, 230, 288, 288, 302, 303, 304, 305, 309, 325, 332, 354, 357, 401]}, "(0, 0, ζ)": {"ζ = 0": [0, 0, 0, 5, 5, 22, 22, 33, 37, 170, 170, 171, 171, 245, 248, 287, 287, 291, 291, 291, 291, 342, 342, 359, 359, 418, 425], "ζ = 1/4*": [-8, -8, 10, 10, 10, 21, 21, 28, 40, 170, 170, 171, 171, 245, 248, 287, 287, 291, 291, 291, 291, 342, 342, 359, 359, 418, 425], "ζ = 1/2": [-10, -10, 12, 12, 19, 21, 21, 22, 41, 170, 170, 171, 171, 245, 248, 287, 287, 291, 291, 291, 291, 342, 342, 359, 359, 418, 425]}}, "density_of_states": {"bin_width_cm-1": 25, "percent_of_modes": [0, 1, 3, 4, 7, 10, 8, 8, 11, 3, 0, 10, 15, 10, 4, 2, 3, 0], "percent_imaginary": "<0.1"}, "mean_frequency_cm-1": null, "zero_point_energy_meV_per_atom": null, "vibrational_entropy_J_per_K_mol_atoms": null, "isochoric_heat_capacity_J_per_K_mol_atoms": null}, "ground_state": {"method": "r²SCAN+rVV10", "program": "our DFT code", "energy_above_hull_meV_per_atom": 21, "magnetic_order": "none"}, "notes_on_the_results": {"notes": ["There are imaginary modes at 1 of the 4 wavevectors that were calculated. The lowest calculated mode is 10i cm⁻¹ at A. It has 38% of its kinetic energy on Se, 29% on W, 23% on Mo and 10% on S, and moves the atoms mostly perpendicular to c. So the crystal would probably distort at 0 K, unless zero-point motion prevents it. Heat can make such a structure stable, which harmonic phonons can't show.", "The optical frequencies at Γ are without the shift of the longitudinal modes, which takes none above the highest.", "The sums over the modes don't count as values, since they need every mode to be real. With every imaginary mode taken as a real one of the same size, the sums over the zone give a mean frequency of 230 cm⁻¹, a zero-point energy of 42.8 meV per atom, and at 298 K an entropy of 26.6 and a heat capacity of 22.2 J/(K·mol of atoms). The lowest gap in the spectrum runs from 248 to 287 cm⁻¹.", "The remaining notes are on the crystal's structure and ground state.", "At its size, the gap in r²SCAN+rVV10 is typically 20 to 40% too narrow, by our tests, and can be under half the real one."]}, "run_times": {"this_property": ["Our DFT code, r²SCAN+rVV10 single point, 64 runs: from 33 s (9 atoms, 648 k-points) to 1.9 min (18 atoms, 324 k-points) on 16 vCPUs, summing to 69 min.", "Our DFT code, r²SCAN DFPT permittivity and Born charges with their ground state (9 atoms, 144 k-points, further k-points of its own for the field's response): 30 s on 16 vCPUs (AMD EPYC).", "phonopy, phonon spectrum and thermal properties from given force constants (9 atoms): 2 s on 4 vCPUs (AMD EPYC).", "phonopy, phonon density of states from given force constants (9 atoms): 2 s on 4 vCPUs (AMD EPYC).", "phonopy, phonon dispersion from given force constants (9 atoms): 2 s on 4 vCPUs (AMD EPYC).", "Together these used 18 vCPU-hours."]}}